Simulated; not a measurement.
{"formula": "Ru5ZnAl6", "space_group": "Immm", "property": "plasma frequency and Fermi velocity", "method": {"name": "r²SCAN", "program": "The DFT code and BoltzTraP2 26.3.1", "known_error": "In our tests on 28 metals, its plasma frequencies missed the measured ones by 13% in the median and were mostly too high, most of all in the magnets Fe and FeSn, at 1.7 and 2.6 times the measured."}, "notes": ["BoltzTraP2 interpolated the bands from 210 irreducible k-points. The sums over the Fermi surface are at 300 K, without spin–orbit coupling. The plasma frequency is Drude's, unscreened. All electrons are taken to have one mean free path λ, which isn't calculated. Correlations that make electrons heavier are left out."], "structure": {"cell": {"a": 4.201, "b": 6.132, "c": 12.476}, "sites": [["Ru", "2a", 0, 0, 0], ["Ru", "4i", 0, 0, 0.3504], ["Ru", "4j", 0.5, 0, 0.1705], ["Zn", "2d", 0.5, 0, 0.5], ["Al", "4h", 0, 0.2786, 0.5], ["Al", "8l", 0, 0.2359, 0.1736]], "relaxed_in": "r²SCAN", "starting_structure": "a calculated one from the Alexandria database"}, "values": {"plasma_frequency_eV": 3.86, "rms_fermi_velocity_1e5_m_per_s": 5.96, "resistivity_times_mean_free_path_1e-16_ohm_m2": 20.9, "lowest_plasma_frequency_eV": 3.15, "highest_plasma_frequency_eV": 4.8, "resistivity_times_mean_free_path_along_best_axis_1e-16_ohm_m2": 15.1, "resistivity_times_mean_free_path_along_worst_axis_1e-16_ohm_m2": 27.2}, "ground_state": {"method": "r²SCAN", "program": "dft", "energy_above_hull_meV_per_atom": 0, "magnetic_order": "none"}, "notes_on_the_results": {"notes": ["The plasma frequency is 4.80 eV along a, 3.43 along b and 3.15 along c, with a root mean square of 3.86. On their own k-mesh, these sums have 0.22 states per eV and atom at the Fermi level.", "The resistivity times λ is 15.1 × 10⁻¹⁶ Ω m² along a, 24.8 along b and 27.2 along c, with a harmonic mean of 20.9."]}, "run_times": {"this_property": ["r²SCAN single point with band energies, 3 runs (12 atoms, 320 k-points): from 4 s (bands at 93 k-points) to 15 s (bands at 320 k-points) on 16 vCPUs (AMD EPYC), summing to 32 s.", "BoltzTraP2, band interpolation and Boltzmann transport, 2 runs (12 atoms, 6 bands): 6 s (93 irreducible k-points) and 7 s (210 irreducible k-points) on 4 vCPUs (Intel Xeon).", "Together these used 9.4 vCPU-minutes."]}}